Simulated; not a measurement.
{"formula": "BaRhAl2", "space_group": "Cmcm", "property": "relaxed structure and formation energy", "method": {"name": "r²SCAN", "program": "dft", "known_error": "On alloys and other crystals with few anions or none in our tests, it missed measured formation enthalpies by 0.05 eV per atom and volumes by 1.5% on average. Its competing phases and elements may have used any of our builds. Put on one zero, their energies agreed within 0.13 meV per atom in nine of ten, but about one magnetic run in fifty ended in another state."}, "notes": ["A learned potential took the relaxation's first steps, and DFT finished it. No distortion of lower symmetry was looked for, except any that an order of spins or orbitals brings, so the crystal may be unstable against one.", "The hull is built from a list of measured and predicted phases of these elements, in the same method. Most of those were relaxed by a learned potential and then loosely by DFT, which in a few left the potential's cell as it was.", "In our tests the cohesive energies of 22 transition metals missed by 0.4 eV per atom on average, and a compound carries its elements' errors in proportion.", "The states at the Fermi level are averaged over about 0.1 eV.", "The formation energy is relative to bcc Ba, fcc Rh and fcc Al.", "Our list of phases has no other structure of this formula, so none was compared."], "values": {"formation_energy_eV_per_atom": -0.653, "energy_above_hull_meV_per_atom": 61, "cohesive_energy_eV_per_atom": 4.32, "band_gap_eV": 0.0, "states_at_fermi_level_per_eV_per_atom": 0.48, "unenhanced_sommerfeld_coefficient_mJ_per_K2_per_mol_of_atoms": 1.14, "density_g_per_cm3": 5.11, "volume_Å3_per_atom": 23.91, "magnetic_order": "none", "dimensions_of_bonding": 3, "is_polar": false, "nearest_neighbours_Å": {"Rh–Al": 2.54, "Ba–Rh": 3.13}, "neighbours": {"Ba": "3 Rh (1 at 3.13 and 2 at 3.66 Å), 10 Al (2 at 3.51, 4 at 3.66 and 4 at 3.84 Å) and 2 Ba at 3.79 Å", "Rh": "6 Al (2 at 2.54 and 4 at 2.55 Å) and 3 Ba (1 at 3.13 and 2 at 3.66 Å)", "Al": "3 Rh (1 at 2.54 and 2 at 2.55 Å), 3 Al (2 at 2.69 and 1 at 2.73 Å) and 5 Ba (1 at 3.51, 2 at 3.66 and 2 at 3.84 Å)"}, "lowest_mixture_of_other_formulas": [{"formula": "RhAl", "space_group": "Pm-3m", "share_of_atoms": 0.5, "formation_energy_eV_per_atom": -1.167, "structure_is_from": "the Materials Project"}, {"formula": "Ba4Al5", "space_group": "P6_3/mmc", "share_of_atoms": 0.45, "formation_energy_eV_per_atom": -0.292, "structure_is_from": "the Materials Project"}, {"formula": "Ba", "share_of_atoms": 0.05}], "energy_above_that_mixture_meV_per_atom": 61}, "structure": {"cell": {"a": 4.28, "b": 12.215, "c": 7.319}, "sites": [["Ba", "4c", 0, 0.0409, 0.25], ["Rh", "4c", 0, 0.7844, 0.25], ["Al", "8f", 0, 0.3052, 0.0635]], "relaxed_in": "r²SCAN", "before_relaxation": {"source": "a calculated one from the Alexandria database", "space_group": "Cmcm", "cell": {"a": 4.302, "b": 12.259, "c": 7.338}, "sites": [["Ba", "4c", 0, 0.0438, 0.25], ["Rh", "4c", 0, 0.7842, 0.25], ["Al", "8f", 0, 0.3076, 0.0629]]}}, "notes_on_the_results": {"notes": ["The relaxed crystal is itself among the listed phases, one built by analogy with a form of BaRhIn₂.", "No lower state came from starting with parallel or opposed spins. The first, coarse run had moments, which died in the relaxation."]}, "run_times": {"relaxation_and_ground_state": ["The learned potential PET-MAD, first guess at the structure, which DFT may not use (8 atoms): 19 s on 4 vCPUs (Intel Xeon).", "r²SCAN single point, 7 runs (8 atoms): from 6 s (192 k-points, light settings) to 19 s (162 k-points, spin-polarised, light settings) on 4 vCPUs, summing to 80 s.", "r²SCAN single point, 4 runs (16 atoms, 96 k-points, spin-polarised, light settings): 6 to 12 s each on 16 vCPUs (AMD EPYC), summing to 34 s.", "r²SCAN relaxation, 3 runs (8 atoms): from 13 s (480 k-points, 4 steps) to 18 s (225 k-points, spin-polarised, 6 steps) on 16 vCPUs (AMD EPYC), summing to 45 s.", "r²SCAN single point with band energies (8 atoms, 240 k-points, bands at 208 k-points): 8 s on 16 vCPUs (AMD EPYC).", "Together these used 30 vCPU-minutes."]}}